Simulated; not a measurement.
{"series": "CH3O* → HCHO* + H* on NbSi₂(10-12)", "what_changes": "the layer that covers the face", "about": "These values are gathered from the members' own records, and the series may have further members that aren't given here. A pair of members is compared in the methods that have both. The methods disagree on it if two put it in opposite orders, each by more than any stated margin, and it's otherwise too close to tell if one is within that margin. Signs are counted likewise. A percentage is null where the mean size is within the margin. Agreement between methods doesn't show that they're right.", "quantities": [{"quantity": "the top above the reactants, in eV", "methods_and_checks": ["Plane-wave PAW DFT. rev-vdW-DF2 made the structures and vibrations, from starts that learned potentials proposed, and r²SCAN+rVV10, optB88-vdW and RPBE are single points on those structures. optB88-vdW is close kin to rev-vdW-DF2, so their agreement shows little. RPBE has no dispersion, so it binds large fragments too weakly, to the slab and to each other. A star marks what is adsorbed. Energies are electronic, with no zero-point energy unless they say so. PET-MAD ran with D3 dispersion. A covered cell keeps its whole layer, and no barrier to getting through that is counted. Against 15 barriers of small molecules on Ru, Rh, Ir and NiAl, derived from measurements (three are those of functionals that match molecular beams, one of them RPBE), the mean absolute error was 0.41 eV (46% of the mean size) in rev-vdW-DF2, 0.50 (55%) in r²SCAN+rVV10, 0.35 (39%) in optB88-vdW and 0.16 (18%) in RPBE. On average rev-vdW-DF2 put the 7 from the gas 0.56 eV (77%) too low, the 5 splittings on the surface 0.29 eV (31%) too low and the 3 recombinations 0.28 eV (22%) too high. In rev-vdW-DF2, 29 differences between them of over 0.2 eV (0.87 on average) were 58% off, and 86% had the right sign. So rev-vdW-DF2 missed our pass mark (0.2 eV and 25%, with differences under 50% off and 85% right in sign). RPBE met it. Trends between faces are barely tested. No measured case had a halogen, a precursor or a large ligand, or was on Mo or a silicide. That check is of clean faces. Among spectators only two values were checked, water's binding among O on Ru and CO's barrier to burning among O on Rh (with 0.44 of a layer, against the measured 0.5), and the mean absolute error was 0.18 eV (20% of the mean size) in rev-vdW-DF2, 0.33 (37%) in r²SCAN+rVV10, 0.18 (21%) in optB88-vdW and 0.27 (30%) in RPBE. These are too few for a pass."], "members": [{"member": "none", "rev-vdW-DF2": 1.55, "r²SCAN+rVV10": 1.51, "optB88-vdW": 1.63, "RPBE": 1.65}, {"member": "Si*, 24 in the cell, or 15.6 a nm²", "note": "On the lowest proposed path DFT couldn't converge this step's saddle, so the barrier is only an estimate, which may be too high or too low. Its own record lists doubts. ", "rev-vdW-DF2": 1.53, "r²SCAN+rVV10": 1.78, "optB88-vdW": 1.49, "RPBE": 1.74}], "agreement": {"margin": 0.05, "all methods but RPBE": {"on_each_member's_sign": {"agree": 2, "disagree": 0}, "on_each_pair's_order": {"agree": 0, "disagree": 1}}, "all methods": {"on_each_member's_sign": {"agree": 2, "disagree": 0}, "on_each_pair's_order": {"agree": 0, "disagree": 1}}, "r²SCAN+rVV10 against rev-vdW-DF2": {"on_each_member's_sign": {"agree": 2, "disagree": 0}, "on_each_pair's_order": {"agree": 0, "disagree": 0, "too_close_to_tell": 1}, "mean_difference": 0.105, "mean_absolute_difference_as_percent_of_the_mean_size": 9.4, "mean_absolute_difference_in_changes_between_members_as_percent_of_their_mean_size": null}, "optB88-vdW against rev-vdW-DF2": {"on_each_member's_sign": {"agree": 2, "disagree": 0}, "on_each_pair's_order": {"agree": 0, "disagree": 0, "too_close_to_tell": 1}, "mean_difference": 0.02, "mean_absolute_difference_as_percent_of_the_mean_size": 3.9, "mean_absolute_difference_in_changes_between_members_as_percent_of_their_mean_size": null}, "RPBE against rev-vdW-DF2": {"on_each_member's_sign": {"agree": 2, "disagree": 0}, "on_each_pair's_order": {"agree": 0, "disagree": 0, "too_close_to_tell": 1}, "mean_difference": 0.155, "mean_absolute_difference_as_percent_of_the_mean_size": 10.1, "mean_absolute_difference_in_changes_between_members_as_percent_of_their_mean_size": null}}}]}